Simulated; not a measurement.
{"formula": "Na6MgS4", "space_group": "P6_3mc", "property": "point defect", "of": {"defect": "Na vacancy", "site": ["Na", "6c", 0.467, 0.533, 0.3301]}, "method": {"name": "HSE06 supercell at one k-point, with the atoms held where r²SCAN left them after a search in PBEsol, and corrected for its size", "program": "VASP 6.6.1, with our DFT code for the band gap and the permittivities, and pydefect 0.10.1 for the correction", "known_error": "This sort of defect wasn't checked systematically, but donors' levels deeper than 0.1 eV were 0.3 eV from measured ones on average, and anion vacancies' 0.5 eV; it binds localised holes less deeply than our study in r²SCAN, by up to 2 eV in the widest gaps."}, "notes": ["The remaining notes are on the crystal's structure and ground state.", "The gap in r²SCAN is typically 20 to 30% too narrow, by our tests."], "caution": "Some of these results are doubtful; see the notes after them.", "structure": {"cell": {"a": 9.001, "c": 6.933}, "sites": [["Na", "6c", 0.146, 0.854, 0], ["Na", "6c", 0.467, 0.533, 0.3301], ["Mg", "2b", "1/3", "2/3", 0.713], ["S", "2b", "1/3", "2/3", 0.0632], ["S", "6c", 0.1856, 0.8144, 0.6041]], "relaxed_in": "r²SCAN", "starting_structure": "a guess, made by putting other elements into another crystal's structure, and relaxing or resizing it with learned potentials"}, "values": {"host_band_gap_eV": 3.56, "stable_charges": [0, -1], "further_charges_may_be_stable": true, "transition_levels": [{"charges": "0/-1", "above_valence_band_eV": null, "below_conduction_band_eV": null}]}, "ground_state": {"method": "r²SCAN", "program": "our DFT code", "energy_above_hull_meV_per_atom": 0, "magnetic_order": "none"}, "notes_on_the_results": {"notes": ["Charges from +1 to −1 were calculated, in a supercell of 66 atoms whose images lie 11.4 Å apart. There, at one mean-value k-point, away from Γ, VASP relaxed ten defect structures with PBEsol, and then, with r²SCAN, the best at each charge that the defect held. A relaxation stops, often at its first step in the second functional, once it is predicted to gain under 4 meV more in the first or 8 meV in the second, and that gain is counted. One that runs out of steps may have up to 50 meV left. The size correction (after Kumagai and Oba) uses a static permittivity of 7.9. Of two sites it is on the one that is lowest at a charge of −1, by 0.15 eV in PBEsol. Its other charges were started only there, and on another site its levels may differ.", "VASP then ran HSE06 on two of the defect's structures and on the perfect cell, with the atoms held. Those are the states that were stable in r²SCAN or might become so, and the hybrid hasn't tested any other charge. The valence-band top is the perfect cell's highest level, moved by r²SCAN's step from its k-point to the true top, and the gap of 3.6 eV is HSE06's by our DFT code.", "As the Fermi level rises through the gap, the defect's charge goes from 0 to −1. (0/−1) isn't settled: at a charge of 0, the study in r²SCAN, with self-interaction taken out, traps its hole, and the hybrid binds it less than that study does, and by under 0.6 eV if at all, on a structure from that study. It isn't known whether the defect can turn positive.", "Counting from the valence-band top, the study from r²SCAN's energies, in the same gap, has (0/−1) at 1.09 eV. That study's energy at a charge of 0 isn't plain r²SCAN's, whose self-interaction tends to spread a carrier. The trapped hole's energy is taken from its orbital, as calculated in the same structure without that carrier.", "At a charge of −1, its 5 nearest S (at first 2.79 to 3.21 Å away) move about 0.15 Å outwards, its 2 nearest Mg (at first 3.22 to 3.37 Å away) move about 0.05 Å inwards, and its 2 nearest Na (at first 3.24 Å away) move about 0.25 Å inwards.", "With self-interaction taken out, the study in r²SCAN traps a hole 1.09 eV from the valence-band top, at a charge of 0. Methods can differ by half an eV or more on such a carrier, even on one structure.", "These further numbers aren't settled. A state at a charge of 0 isn't counted, since a carrier is bound less than in r²SCAN with its self-interaction taken out. If it is counted, then by HSE06's own states, at 0 and −1, (0/−1) lies 0.46 eV above the valence-band top.", "No starting structure put a second hole into the first one's distortion, so a state with two may lie lower than any here, which would deepen its level or add one.", "The study in r²SCAN has these doubts, which the hybrid hasn't tested. With the Fermi level at the valence-band top, Mg on Na's site and a distant vacancy of Mg together cost 1.5 eV less, so there this vacancy may turn into such a pair.", "HSE06 often makes so wide a gap too narrow, by a few tenths of an eV or, in the widest, by over 2 eV, so levels may lie further from one edge or both than is given, and one just inside the true gap may be missed."]}, "run_times": {"this_property": ["Our DFT code, r²SCAN single point (22 atoms, 36 k-points): 21 s on 4 vCPUs (Intel Xeon).", "Our DFT code, HSE06 single point (22 atoms, 12 k-points): 41 s on 16 vCPUs (Intel Xeon).", "Our DFT code, r²SCAN single point with band energies (22 atoms, 80 k-points, bands at 4 k-points): 26 s on 4 vCPUs (Intel Xeon).", "Our DFT code, r²SCAN DFPT Γ-point phonons, permittivity and Born charges with their ground state (22 atoms, 36 k-points, further k-points of its own for the field's response): 86 s on 16 vCPUs (Intel Xeon).", "pydefect, finite-size charge corrections, 19 runs: 2 to 9 s each on 4 vCPUs, summing to 59 s.", "Its runs, timed or not, include those on the perfect crystal, and the semilocal search for the defect's structures."]}}